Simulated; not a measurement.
{"formula": "In2Sn2Bi3", "space_group": "Cmmm", "property": "optical response and colour of a metal", "method": {"name": "r²SCAN+rVV10", "program": "dft", "known_error": "In our tests on 21 metals, its reflectance near 633 nm missed the measured one by 4 percentage points in the median, but by 19 to 28 in copper, TiN and AuAl₂, and in an earlier test by 38 in VN."}, "notes": ["The spectrum is that of independent particles, without local fields or spin–orbit coupling. The free electrons' damping isn't calculated, but taken as 0.1 eV. The transitions between bands are smeared by 0.1 eV, and their lifetimes, which would smooth peaks and dips, are left out.", "A reflectance is a flat surface's at normal incidence, and the colour is that of its mirror reflection in daylight. They and ε are means over polarisations. The film is free-standing and has that mean ε, and the sunlight is AM1.5G. The sphere is far smaller than the wavelength, and a value for a range is a mean over photon energy.", "The lowest plasmon is taken as the first energy at which ε₁ rises through zero with an ε₂ under 2, or under 5 if that zero is sharp. The strongest peak of energy loss can lie far higher. Over 8 eV ε₁ often grazes zero, so the plasmon can be many eV wide, and another zero could have counted. Its energy hasn't been tested against measurement."], "values": {"unscreened_plasma_energy_of_free_electrons_eV": 7.87, "least_unscreened_plasma_energy_over_polarisations_eV": 7.64, "polarisation_of_plasmon_and_onset": "none, as they are those of the mean ε", "lowest_plasmon_eV": 12.84, "interband_onset_eV": null, "reflectance_percent": {"450 nm": 83, "550 nm": 85, "633 nm": 86, "650 nm": 86}, "permittivity_at_633_nm": {"ε1": -32, "ε2": 17}, "interband_ε2": {"0.5 eV": 139, "0.75 eV": 90, "1 eV": 63, "1.25 eV": 44, "1.5 eV": 30, "2 eV": 16, "3 eV": 6.3, "5 eV": 3.0}, "plasmonic_quality_−ε1/ε2_at_633_nm": 1.9, "colour_CIELAB": {"L*": 94, "a*": 0, "b*": 1, "C*": 1}, "sunlight_absorbed_by_an_opaque_piece_percent": 14, "daylight_through_a_10_nm_film_percent": 17, "width_of_hyperbolic_range_eV": 0.0, "absorption_of_a_small_sphere_in_water_um2_per_um3": {"400 to 700 nm": 7.0, "700 to 1350 nm": 1.3}, "mean_interband_ε2_from_800_to_2500_nm": 67}, "structure": {"cell": {"a": 4.352, "b": 29.036, "c": 3.278}, "sites": [["In", "4i", 0, 0.3612, 0], ["Sn", "4j", 0, 0.0779, 0.5], ["Bi", "2c", 0.5, 0, 0.5], ["Bi", "4j", 0, 0.2103, 0.5]], "relaxed_in": "r²SCAN+rVV10", "starting_structure": "a calculated one from the Alexandria database"}, "ground_state": {"method": "r²SCAN+rVV10", "program": "dft", "energy_above_hull_meV_per_atom": 100, "magnetic_order": "none"}, "notes_on_the_results": {"notes": ["The free electrons' plasma energy is 7.87 eV (7.7 along a, 7.6 along b and 8.3 along c). With the transitions between bands, the lowest plasmon lies at 12.84 eV, where the mean ε₁ rises through zero and ε₂, with the free electrons' part, is 0.37.", "The mean ε₂ of the transitions between bands is already over 1 at 0.3 eV, the lowest energy that is looked at, so no onset is given. A clear window, in which it stays under 1 just above the plasmon, is looked for only where the plasmon lies under 5 eV.", "At 633 nm, depending on the polarisation, it reflects 84% along a, 86% along b and 86% along c, a contrast of 3 points by the unrounded values.", "The absorption of a small sphere of it in water has no strong, clear peak between 0.5 and 5 eV, but rises to 130 μm² per μm³ by 5 eV. The sphere's plasmon needs ε₁ near −3.5 and a small ε₂."]}, "run_times": {"this_property": ["r²SCAN+rVV10 single point with independent-particle optics (7 atoms, 280 k-points, 140-point k-mesh for the optics, 110 bands, k·p interpolation between the k-points): 2.2 min on 4 vCPUs (AMD EPYC)."]}}